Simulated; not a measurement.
{"formula": "Rh2FeIn", "space_group": "P4/mmm", "property": "orbital make-up of the electronic states", "method": {"name": "r²SCAN, with Löwdin's projections of the states", "program": "our DFT code", "known_error": "In our tests on 61 crystals, our DFT code and VASP agreed within 0.05 eV on a centre and 1 point on a share nine times in ten, but another choice of orbitals often changes a share by 10 to 60% of itself, and typically moves a centre by 0.1 eV, or by 0.3 for an early metal's d and 0.7 for a metal's p."}, "notes": ["Our DFT code projects the states on free atoms' orbitals, made orthogonal by Löwdin's method, and our own script averages over energy, so counts and shares are approximate.", "A shell's centre is the mean energy of the middle 80% of its filled states, over all its element's atoms, and its marks are the means around their 10% and 90% points. Its count includes its share of the bonds, so a formally empty shell has one too.", "Energies are from the Fermi level, and states are counted down to −12 eV, or −17 for In 5s and In 5p. A shell may have gaps between its marks, so its centre is a mean and needn't be a level. Weight in a distant band can pull a mark far out, and the centre too.", "Densities of states are of both spins, and are converged to about 5%, except beside narrow peaks and in dips. Those at the Fermi level are averaged over about 0.1 eV, so beside a steep edge they take in its tail.", "The rest of the states lies in shells that aren't named, such as most elements' outer s, or in no orbital, as between the atoms. Most metals' empty p shells aren't projected on, so their neighbours' counts and shares take in part of that weight.", "These states are calculated without spin–orbit coupling, which would split In 5p.", "The remaining notes are on the crystal's structure and ground state.", "r²SCAN puts the magnetic metals Cr, Fe and Co too low in energy beside many of their compounds, so one that has been made can seem unstable, most of all where that element is among its competing phases.", "r²SCAN can give a metal moments that are too large, or that the real one lacks, and can choose the wrong order."], "caution": "The crystal's structure or ground state is in some doubt; see the notes after the results.", "structure": {"cell": {"a": 4.349, "c": 3.15}, "sites": [["Rh", "2e", 0, 0.5, 0.5], ["Fe", "1a", 0, 0, 0], ["In", "1c", 0.5, 0.5, 0]], "relaxed_in": "r²SCAN", "starting_structure": "a calculated one from the Alexandria database"}, "values": {"filled_shells": {"Rh 4d": {"electrons_per_atom": 8.5, "centre_eV": -2.7, "lower_mark_eV": -4.8, "upper_mark_eV": -1.2}, "Fe 3d": {"electrons_per_atom": 6.3, "centre_eV": -4.0, "lower_mark_eV": -5.3, "upper_mark_eV": -1.5}, "In 5s": {"electrons_per_atom": 1.0, "centre_eV": -7.07, "lower_mark_eV": -8.9, "upper_mark_eV": -3.4}, "In 5p": {"electrons_per_atom": 2.2, "centre_eV": -4.05, "lower_mark_eV": -6.9, "upper_mark_eV": -1.4}}, "states_at_the_fermi_level_per_eV_per_atom": 0.35, "mean_states_per_eV_per_atom_in_ranges_from_the_fermi_level": {"−1.5 to 0 eV": 0.68, "−0.3 to 0 eV": 0.32, "0 to 0.3 eV": 0.46, "0 to 1.5 eV": 0.92}, "shares_at_the_fermi_level_percent": {"Rh 4d": 54, "Fe 3d": 34, "In 5p": 6, "In 5s": 1, "the rest": 5}, "states_at_the_fermi_level_per_eV_per_atom_of_its_element": {"Rh 4d": 0.38, "Fe 3d": 0.49, "In 5s": 0.017, "In 5p": 0.082}}, "ground_state": {"method": "r²SCAN", "program": "our DFT code", "energy_above_hull_meV_per_atom": 50, "magnetic_order": "antiferromagnetic"}, "notes_on_the_results": {"notes": ["Within 1.5 eV of the Fermi level the density of states, per eV and atom and averaged over about 0.1 eV, is highest (1.88) at the lower end of that range. Within 1.5 eV of the Fermi level it is lowest (0.30) at −0.15 eV.", "The remaining notes are on the crystal's structure and ground state.", "Another structure of this formula, one from the Materials Project in space group Fm-3m, lies 31 meV per atom below the crystal."]}, "run_times": {"this_property": ["Our DFT code, r²SCAN single point with density of states (8 atoms, 384 k-points, 2,475-point k-mesh for the density of states, spin-polarised): 25 s on 16 vCPUs (Intel Xeon)."]}}